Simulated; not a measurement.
{"fragment": "Ru(EtCp)(dmpd)", "formula": "RuC14H20", "covered_by": "CO*, 12 in the cell, or 7.5 a nm²", "abbreviations": {"dmpd": "2,4-dimethylpentadienyl, C7H11", "EtCp": "ethylcyclopentadienyl, C7H9"}, "face": "Ru(0001)", "about": "Part of a network of reactions for the thermal atomic layer deposition of Ru on itself. The slab was cut from the crystal at rev-vdW-DF2's lattice (a = 2.711, c = 4.276 Å), and is 6.4 Å thick, with its lowest 50% of atoms held. In rev-vdW-DF2's tests of this slab with Cl, CO and an adatom, a finer k-mesh than the energies' moved an energy of adsorption by up to 0.01 eV (0.5%), a wider cell (where the site was the same) by 0.01 eV (0.6%), and more held layers by 0.07 eV (3.3%), where the percentages are of those energies' mean size.", "method": "Plane-wave PAW DFT in our DFT code. rev-vdW-DF2 made the structures and vibrations, from starts that learned potentials proposed, and r²SCAN+rVV10, optB88-vdW and RPBE are single points on those structures. optB88-vdW is close kin to rev-vdW-DF2, so their agreement shows little. RPBE has no dispersion, so it binds large fragments too weakly, to the slab and to each other. A star marks what is adsorbed. Energies are electronic, with no zero-point energy unless they say so. PET-MAD ran with D3 dispersion. The slab is Ru100, with its lowest 50 atoms held, in a cell of 1.59 nm² by 30 Å, with a dipole correction. Its k-mesh is 2×2 shifted for structures and 3×3 shifted for energies, which are extrapolated from a Gaussian smearing of 0.2 eV. Each energy had a search for lower electronic states. rev-vdW-DF2's also tested for a magnet, and the other methods have spin only where it found one. In a bond or a structure the slab's atoms are marked (s) and the layer's (l), and z is from the slab's highest atom under the layer alone. Atoms count as bonded within 1.22 times the sum of their covalent radii plus 0.1 Å, and hollows of different stacking aren't told apart. Wavenumbers are with the slab held still, so by the reduced mass the stretch of a bond to one of its atoms is too low, by up to about half where that atom is much the lighter. The layer is held still too, so the stretch of a heavy atom's bond to one of its light atoms can be several times too low. The layer's copies are spectators, and whatever the equation names is added to them. Every structure has that same count, which stay whole on the slab but are arranged anew, and its energy is taken against the layer alone, as its own search arranged it, which needn't be the lowest way. What is added can squeeze the spectators into the rest of a small cell, which can cost more than on a wide face at this coverage. Only a metal atom that is added, bare or in a complex, may bond to spectators, and not if one of its ligands is their like. Any other bond to one counts as another species, and so as another step. Whether such a layer would form, or last at a process's temperature, isn't tested here.", "the_layer_alone_in_rev-vdW-DF2": {"copies_by_their_bonds": {"C to 1 Ru": 9, "C to 3 Ru": 3}}, "known_errors": ["Against 9 binding energies of H, O and small molecules on Ru, Rh and Ir, derived from measurements, the mean absolute error was 0.33 eV (29% of the mean size) in rev-vdW-DF2, 0.49 (43%) in r²SCAN+rVV10, 0.33 (29%) in optB88-vdW and 0.29 (25%) in RPBE. In rev-vdW-DF2, all of them were too strong. RPBE's error is mostly that of NH₃ and two alkanes, which it binds too weakly or not at all. In rev-vdW-DF2, 7 differences between them of over 0.2 eV (0.61 on average) were 25% off, and 100% had the right sign. So rev-vdW-DF2 missed our pass mark (0.2 eV and 25%, with differences under 50% off and 85% right in sign). Trends between faces are barely tested. No measured case had a halogen, a precursor or a large ligand, or was on Mo or a compound.", "In all 26 whole reactions that were checked against tabulated enthalpies (of metal halides, carbonyls and RuO₄), all four methods put the way from the gaseous precursor to the film too far uphill, by a mean 1.6 to 1.9 eV a molecule (47% to 57% of the mean size). Their spread doesn't show this error, and how it's shared among the steps is unknown.", "That check is of clean faces. Among spectators only two values were checked, water's binding among O on Ru and CO's barrier to burning among O on Rh (with 0.44 of a layer, against the measured 0.5), and the mean absolute error was 0.18 eV (20% of the mean size) in rev-vdW-DF2, 0.33 (37%) in r²SCAN+rVV10, 0.18 (21%) in optB88-vdW and 0.27 (30%) in RPBE. These are too few for a pass.", "A lower arrangement may exist. A fragment that is no step's reactant has seldom had such a start.", "Of 161 random states and tops on covered faces, a search twice as long from another seed found one lower by over 0.1 eV for 29 (18%), by 1.12 eV at most, and only a higher one for 25. It found one for 1 of the 2 that had none.", "In 14 random cases with no spin in the narrower cells, VASP's r²SCAN+rVV10 gave the saddles' heights over their two ends within 0.008 eV of this program's on average (1.0% of their mean size), and 0.04 eV at worst."], "search": "The learned potential PET-MAD relaxed 56 starts, and then 48 changes to the lowest. The starts brought the free molecule down onto the layer or into a hole in it, or took its poses from the clean face, so a lower form may lie behind a barrier. Another learned potential relaxed the lowest again. DFT relaxed 6 of the proposed structures. The given state is from one that was taken from the path of a step.", "reaction": "Ru(EtCp)(dmpd)(g) → Ru(EtCp)(dmpd)*", "its_energy_eV": {"covered": {"rev-vdW-DF2": -1.89, "r²SCAN+rVV10": -2.26, "optB88-vdW": -1.74, "RPBE": 2.11, "range": "4.37 eV, 218% of their mean size (0.52 eV without RPBE)", "signs": "differ, but only by RPBE's"}, "clean": {"rev-vdW-DF2": -1.49, "r²SCAN+rVV10": -1.93, "optB88-vdW": -1.49, "RPBE": 0.62}}, "rise_from_the_clean_face_eV": {"rev-vdW-DF2": -0.39, "r²SCAN+rVV10": -0.33, "optB88-vdW": -0.25, "RPBE": 1.48, "range": "1.87 eV, 305% of their mean size (0.14 eV without RPBE)", "signs": "differ, but only by RPBE's"}, "in_rev-vdW-DF2": {"bonded": "C to 1 Ru (×3); H to 1 Ru", "bonded_on_the_clean_face": "C to 1 Ru (×2)", "bonds_to_the_slab_Å": {"C2–Ru(s)": [2.22], "C10–Ru(s)": [2.52], "C13–Ru(s)": [2.52], "H15–Ru(s)": [1.98]}, "own_bonds_Å": {"Ru1–C2": 2.33, "Ru1–C5": 2.18, "C2–C5": 1.45, "C5–C6": 1.5, "Ru1–C10": 2.27, "C5–C10": 1.45, "Ru1–C12": 2.18, "C10–C12": 1.45, "Ru1–C13": 2.19, "C12–C13": 1.43, "C12–C16": 1.5, "C20–C24": 1.53, "Ru1–C27": 2.2, "C24–C27": 1.5, "Ru1–C28": 2.16, "C27–C28": 1.44, "Ru1–C30": 2.17, "C28–C30": 1.44, "Ru1–C32": 2.2, "C30–C32": 1.44, "Ru1–C34": 2.22, "C27–C34": 1.44, "C32–C34": 1.42}, "bader_charge_e": 0.53, "bader_charges_e": {"Ru1": 0.71, "C2": -0.24, "C5": -0.1, "C6": 0.01, "C10": -0.18, "C12": -0.08, "C13": -0.23, "C16": 0.02, "C20": 0.04, "C24": 0.07, "C27": -0.07, "C28": -0.1, "C30": -0.09, "C32": -0.08, "C34": -0.1}, "work_function_eV": {"the_layer_alone": 6.45, "with_it": 4.76}, "wavenumbers_cm-1": "36 43 46 67 86 88 104 109 133 146 151 166 212 219 231 250 256 283 324 351 366 380 384 399 404 432 445 451 462 506 573 582 583 591 629 764 806 814 836 840 852 874 890 899 905 917 927 951 968 979 985 991 1002 1016 1030 1032 1043 1048 1055 1081 1178 1190 1220 1242 1251 1284 1301 1318 1347 1349 1355 1359 1368 1372 1387 1392 1403 1415 1417 1419 1426 1441 1445 1453 1457 2595 2615 2716 2769 2916 2958 2969 2980 2987 3021 3031 3047 3052 3087 3092 3117 3124 3127 3141 3146", "to_the_nearest_spectators_Å": ["H14–O(l) 2.10", "H11–O(l) 2.11", "H4–O(l) 2.14"], "structure_Å": "Ru1 0.00 0.00 3.91; C2 -0.46 1.43 2.13; H3 0.60 1.11 2.32; H4 -0.61 2.45 2.49; C5 -1.56 0.55 2.48; C6 -2.88 1.17 2.80; H7 -3.54 0.48 3.36; H8 -3.48 1.43 1.88; H9 -2.77 2.12 3.33; C10 -1.50 -0.90 2.46; H11 -2.42 -1.38 2.78; C12 -0.32 -1.72 2.60; C13 1.01 -1.24 2.41; H14 1.83 -1.87 2.73; H15 1.33 -0.37 1.76; C16 -0.54 -3.12 3.08; H17 0.31 -3.48 3.67; H18 -1.48 -3.23 3.65; H19 -0.64 -3.82 2.21; C20 -2.87 -1.45 6.06; H21 -3.00 -1.44 4.97; H22 -3.26 -0.50 6.46; H23 -3.49 -2.26 6.47; C24 -1.40 -1.65 6.45; H25 -1.05 -2.63 6.09; H26 -1.32 -1.70 7.55; C27 -0.46 -0.59 5.98; C28 0.94 -0.77 5.69; H29 1.47 -1.72 5.71; C30 1.52 0.51 5.36; H31 2.55 0.70 5.09; C32 0.47 1.48 5.46; H33 0.57 2.54 5.22; C34 -0.73 0.82 5.84; H35 -1.70 1.30 5.96; Ru(s) -0.22 1.34 -0.08; Ru(s) -1.53 -1.01 -0.06; Ru(s) 1.16 -1.03 -0.09; O(l) 3.82 -2.54 2.55; O(l) -4.15 -2.56 2.52; O(l) -0.07 4.52 2.62"}, "run_times": ["a search for a fragment's layers with the learned potential PET-MAD (162 atoms): 6,387 s on 16 vCPUs (Intel Xeon).", "anneals by molecular dynamics, and relaxations with a learned potential, and not DFT (124 atoms): 108 s on one shared H100.", "relaxations with a learned potential, and not DFT, 2 runs (124 to 159 atoms): 2 to 3 s each on one shared H100.", "rev-vdW-DF2 relaxation of a slab in our DFT code, 10 runs (124 to 159 atoms): 232 to 4,833 s each on 16 vCPUs (AMD EPYC, Intel Xeon).", "rev-vdW-DF2 single point on a slab in our DFT code, with a search for lower electronic states, 2 runs (124 atoms): 280 to 3,045 s each on 16 vCPUs (Intel Xeon).", "a search for a fragment's poses with the learned potential PET-MAD (135 atoms): 786 s on 16 vCPUs (AMD EPYC).", "a search for a fragment's poses among spectators with the learned potential PET-MAD (159 atoms): 838 s on 16 vCPUs (Intel Xeon).", "a run of our DFT code that needed more memory, 2 runs (124 to 159 atoms): 263 to 525 s each on 16 vCPUs (AMD EPYC, Intel Xeon).", "rev-vdW-DF2 single point on a slab in our DFT code, with a search for lower electronic states, 2 runs (124 to 159 atoms): 513 to 1,083 s each on 32 vCPUs (AMD EPYC, Intel Xeon).", "r²SCAN+rVV10 single point on a slab in our DFT code, with a search for lower electronic states, 2 runs (124 to 159 atoms): 465 to 1,337 s each on 16 vCPUs (AMD EPYC, Intel Xeon).", "optB88-vdW single point on a slab in our DFT code, with a search for lower electronic states, 2 runs (124 to 159 atoms): 180 to 284 s each on 16 vCPUs (AMD EPYC, Intel Xeon).", "RPBE single point on a slab in our DFT code, with a search for lower electronic states, 2 runs (124 to 159 atoms): 110 to 335 s each on 16 vCPUs (AMD EPYC, Intel Xeon).", "rev-vdW-DF2 force constants of an adsorbate by finite differences in our DFT code, 6 runs (159 atoms): 1,719 to 5,993 s each on 16 vCPUs (AMD EPYC, Intel Xeon)."]}